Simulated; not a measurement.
{"formula": "YAgSe2", "space_group": "P2_12_12_1", "property": "point defect", "of": {"defect": "Ho on Y's site"}, "method": {"name": "HSE06 supercell at one k-point, with the atoms held where r²SCAN left them after a search in PBEsol, and corrected for its size, with the 4f electrons of Ho held in the core, as many as Ho³⁺ has", "program": "VASP 6.6.1, with our DFT code for the band gap and the permittivities, and pydefect 0.10.1 for the correction", "known_error": "This sort of defect wasn't checked systematically, but donors' levels deeper than 0.1 eV were 0.3 eV from measured ones on average, and anion vacancies' 0.5 eV; any level at which the 4f shell of Ho gains or loses an electron is missing, and so is any charge that needs one."}, "notes": ["Charges from +2 to −2 were calculated, in a supercell of 64 atoms whose images lie 10.9 Å apart. There, at one mean-value k-point, away from Γ, VASP relaxed 15 defect structures with PBEsol, and then, with r²SCAN, the best at each charge that the defect held. A relaxation stops, often at its first step in the second functional, once it is predicted to gain under 4 meV more in the first or 8 meV in the second, and that gain is counted. One that runs out of steps may have up to 50 meV left. The size correction (after Kumagai and Oba) uses a static permittivity of 14.6 to 17.3 by axis.", "VASP then ran HSE06 on one of the defect's structures and on the perfect cell, with the atoms held. Those are the states that were stable in r²SCAN or might become so, and the hybrid hasn't tested any other charge. The valence-band top is the perfect cell's highest level, moved by r²SCAN's step from its k-point to the true top, and the gap of 2.1 eV is HSE06's by our DFT code.", "The 4f electrons of Ho are held in the core, so any band edge, level or trapping that they would bring is left out.", "An electron that might trap itself beside it wasn't sought. Only the nearest neighbours are listed, so longer bonds may be left out.", "The remaining notes are on the crystal's structure and ground state.", "A real form can lie above another if it is made at high pressure or temperature. DFT can also misrank two forms, as r²SCAN puts rutile above anatase, and hcp Co above bcc.", "r²SCAN puts Cu's and Ag's filled d levels too high, so such a compound's gap is typically 0.6 to 1.1 eV too narrow, and can close."], "structure": {"cell": {"a": 4.243, "b": 6.821, "c": 13.787}, "sites": [["Ag", "4a", 0.005, 0.2051, 0.3743], ["Y", "4a", 0.2302, 0.7055, 0.3725], ["Se", "4a", 0.2305, 0.5905, 0.7262], ["Se", "4a", 0.2349, 0.991, 0.5258]], "relaxed_in": "r²SCAN", "starting_structure": "a calculated one from the Materials Project"}, "values": {"host_band_gap_eV": 2.06, "stable_charges": [0], "transition_levels": []}, "ground_state": {"method": "r²SCAN", "program": "our DFT code", "energy_above_hull_meV_per_atom": 10, "magnetic_order": "none"}, "notes_on_the_results": {"notes": ["The defect is neutral at every Fermi level, with no level found in the gap. No positive state was found to be stable in the gap. No negative state was found to be stable in the gap.", "Counting from the valence-band top, the study from r²SCAN's energies, in the same gap, has no level in the gap.", "At a charge of 0, it has 6 Se at 2.86 Å, where Y had 6 Se at 2.86 to 2.89 Å.", "The remaining notes are on the crystal's structure and ground state.", "The crystal lies 10 meV per atom above another structure of this formula, one built by analogy with a form of YAgTe₂, in space group P-42_1m."]}, "run_times": {"this_property": ["Our DFT code, r²SCAN single point (16 atoms, 24 k-points): 18 s on 4 vCPUs (AMD EPYC).", "Our DFT code, HSE06 single point with band energies (16 atoms, 24 k-points, bands at 2 k-points): 3.4 min on 16 vCPUs (AMD EPYC).", "Our DFT code, r²SCAN single point with band energies (16 atoms, 64 k-points, bands at 4 k-points): 32 s on 4 vCPUs (AMD EPYC).", "Our DFT code, r²SCAN DFPT Γ-point phonons, permittivity and Born charges with their ground state (16 atoms, 48 k-points, further k-points of its own for the field's response): 3.0 min on 16 vCPUs (AMD EPYC).", "pydefect, finite-size charge corrections, 13 runs: 2 to 4 s each on 4 vCPUs (AMD EPYC), summing to 33 s.", "Its runs, timed or not, include those on the perfect crystal, and the semilocal search for the defect's structures."]}}